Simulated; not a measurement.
{"material": "amorphous SiO₂/largely crystalline HfO₂ with an oxide layer of 75% Tc and 25% Ge", "family": "dipole layers between amorphous silica and largely crystalline hafnia", "design": {"dopant": "Ge", "codopant": "Tc", "share": 75}, "added_cations_1e14_per_cm2": {"Ge": 1.81, "Tc": 5.44}, "method": "Learned potentials made this structure. NEP89 quenched the two films, and PET-MAD relaxed them, and then, with every mass set to 25 u, melted the middle of the stack at 5000 K, held it at 3200 K for 4.5 ps, cooled it to 1400 K in 9 ps and then to 100 K, and relaxed it. r²SCAN at 500 eV (PAW, Γ point, dipole correction) then relaxed it for up to 12 steps, towards 0.12 eV/Å. Atoms tagged 0 stayed where the potentials put them, and those tagged 2 moved as one body. The undoped stacks' and crystalline oxides' values were calculated beforehand in the DFT code, with the same PAW files. A threshold shift is the vacuum step of a blank, which is the same stack with a layer of HfO₂, less this stack's. In trials with Tc alone, no chain of bonds joined the silica to the hafnia in 8 of 11 cells. The shift of such a cell is that of two separate faces with the oxide between them, and not of a bonded gate stack.", "check_against_measurements": "This method missed its check: for six elements, differences between mean shifts were 0.32 V off, where 0.25 was allowed and predicting no change gives 0.44. That supports a large change's direction, and not its size. The other quantities are unchecked. No measured shift was compared for Ge. No measured shift was compared for Tc.", "limits": "There is no silicon channel, gate metal or fixed charge, and the layer was put at the interface by hand. The potentials have no explicit long-range electrostatics. PET-MAD's energies favour large dipoles more than r²SCAN's do, so it probably exaggerates differences between layers. The slab's free faces can set its gap. The melt's height is fixed by an assumed volume for each oxide, which the added thickness mostly repeats.", "note": "This is one small glass. Its step scatters from glass to glass by 0.6 to 1.2 V, depending on the layer, so only the mean of many is a prediction. A state's shares are as the DFT code divides it among the atoms, and another division would give other shares.", "zero_of_the_shifts": "The blank only adds HfO₂ to HfO₂, which should shift nothing, yet its vacuum step lies 0.26 ± 0.05 V from that of the stack with no layer, for an unknown cause. So the zero of these shifts is unsure by about that much, and those from the blank were mostly more negative than the measured ones.", "left_out_of_the_mean_because": "the gap was under 0.2 eV", "r2SCAN": {"vacuum_step_hafnia_less_silica_eV": -2.131, "slab_gap_eV": 0.036, "highest_filled_state_shares": {"O": 0.95, "Si": 0.05, "Hf": 0.0, "Tc": 0.0, "Ge": 0.0}, "lowest_empty_state_shares": {"O": 0.5, "Si": 0.01, "Hf": 0.01, "Tc": 0.48, "Ge": 0.0}, "threshold_shift_V": 0.761, "largest_force_left_eV_per_angstrom": 2.331, "dopants": {"Ge": {"effective_coordination_number": 5.33, "oxygen_bond_angstrom": 1.885, "share_of_its_oxygens_on_Si": 0.0, "share_of_its_oxygens_on_Hf": 0.9}, "Tc": {"effective_coordination_number": 4.11, "oxygen_bond_angstrom": 1.739, "share_of_its_oxygens_on_Si": 0.16, "share_of_its_oxygens_on_Hf": 0.32}}, "Si_O_Si_bridges": 46, "oxygens_on_one_Si": 5, "O_O_bonds": 0}, "structure_from_the_learned_potentials": {"cell_angstrom": [10.5, 10.5, 32.0], "elements": "O O Si O O O O Si Si O O Si O O O Si O O Si Si Si O O Si O O O Si O O Si Si O O O O O Si Si O O O Si Si O O Si O O Si O O O O O O O O O Si O Si Si O O O O Si Si O O Si Hf O O O Hf Hf O O O Hf O Hf O Hf Hf O O Hf Hf O O O O Hf O O O O Hf Hf O Hf Hf O O O O O O O O O Hf Hf Hf Hf O O O O O Hf O O Hf O O O O Hf O O O Hf Hf O O O Hf O O O O O O O O Tc O Tc O O Ge O O O O O O O O O O Tc O O Tc O Tc Ge O O Tc O O", "tags": "100010111010110001101101111100110011101101010001000101011110010100001000112212121111212222222122211212122112112211121222122111111112122211221221111111111111111111111111111111111", "positions_angstrom": [[10.008, 3.029, 10.397], [0.514, 7.755, 8.298], [7.578, 5.099, 6.336], [5.448, 2.96, 7.69], [8.444, 1.104, 10.916], [6.96, 9.418, 6.119], [8.72, 7.542, 11.861], [9.095, 4.327, 10.507], [2.517, 0.648, 9.657], [1.35, 4.02, 5.752], [9.768, 0.029, 14.814], [0.034, 3.964, 6.736], [1.162, 1.474, 9.607], [0.715, 6.383, 12.349], [3.249, 5.728, 5.982], [6.077, 6.374, 8.59], [7.47, 6.648, 5.762], [9.725, 5.752, 9.879], [10.076, 1.337, 10.346], [3.808, 7.034, 6.746], [6.062, 3.517, 10.787], [7.525, 3.984, 10.207], [5.039, 7.69, 5.917], [7.34, 8.458, 12.087], [9.813, 8.017, 14.943], [6.901, 9.567, 10.948], [4.437, 5.58, 14.84], [5.261, 6.21, 11.643], [6.71, 7.757, 8.023], [0.316, 5.029, 7.928], [7.08, 0.602, 10.194], [0.898, 10.499, 15.056], [4.504, 6.445, 8.12], [2.979, 3.756, 7.823], [6.08, 1.857, 10.757], [0.182, 0.249, 11.532], [9.116, 4.796, 12.066], [4.164, 3.02, 8.647], [9.586, 6.297, 12.478], [7.759, 9.223, 13.495], [4.05, 3.232, 5.499], [1.81, 6.351, 9.976], [5.555, 2.891, 6.084], [8.789, 9.244, 14.714], [9.461, 0.794, 8.93], [3.743, 1.508, 9.056], [9.966, 0.881, 7.401], [2.826, 0.302, 11.23], [0.534, 10.145, 7.088], [2.902, 4.169, 6.232], [2.411, 9.718, 8.827], [5.954, 6.387, 10.173], [6.595, 4.036, 5.572], [5.694, 4.643, 12.006], [0.008, 2.388, 7.124], [2.592, 4.026, 16.428], [6.101, 7.41, 12.416], [3.621, 6.501, 11.805], [1.823, 8.523, 11.729], [0.559, 6.25, 8.939], [9.084, 4.483, 6.17], [1.592, 10.119, 12.033], [1.488, 8.949, 7.742], [4.72, 3.862, 9.903], [8.576, 0.774, 6.59], [6.12, 1.372, 5.909], [6.996, 5.216, 7.871], [7.029, 0.372, 6.845], [2.041, 6.936, 11.492], [2.605, 8.134, 6.856], [6.599, 0.377, 8.469], [6.583, 7.89, 6.399], [9.493, 3.811, 22.332], [3.021, 9.117, 22.835], [6.551, 5.537, 26.493], [1.632, 0.289, 24.687], [4.074, 3.761, 22.344], [2.743, 9.036, 24.969], [6.57, 2.266, 19.058], [9.409, 3.788, 24.488], [7.746, 5.362, 19.068], [4.528, 7.222, 22.317], [8.492, 7.368, 20.905], [7.015, 9.034, 21.205], [4.108, 2.039, 26.457], [7.196, 5.73, 20.979], [0.156, 0.286, 26.074], [4.162, 0.29, 24.493], [9.357, 2.039, 26.448], [2.746, 2.039, 24.977], [7.993, 5.537, 24.965], [9.356, 5.542, 26.444], [6.552, 9.032, 26.493], [5.944, 0.411, 17.154], [1.3, 2.037, 26.501], [5.407, 0.284, 26.078], [4.159, 3.786, 24.494], [0.281, 9.032, 22.659], [0.564, 0.176, 20.824], [6.878, 3.785, 24.686], [1.433, 2.657, 17.345], [5.406, 7.284, 26.071], [2.96, 0.542, 20.938], [5.407, 3.785, 26.079], [7.994, 2.036, 24.97], [8.303, 5.594, 22.788], [2.967, 5.638, 22.604], [1.629, 3.787, 24.687], [3.402, 7.727, 20.731], [5.501, 2.23, 22.317], [9.406, 7.286, 24.482], [6.879, 0.286, 24.683], [0.352, 5.336, 22.715], [8.162, 4.451, 16.113], [7.069, 1.832, 21.128], [0.154, 3.787, 26.076], [9.796, 7.237, 22.428], [2.743, 5.539, 24.971], [1.298, 5.54, 26.495], [9.41, 0.291, 24.486], [3.839, 2.245, 18.086], [4.157, 7.284, 24.487], [6.551, 2.033, 26.497], [4.377, 0.344, 22.383], [0.253, 2.192, 22.079], [5.953, 7.323, 20.794], [9.683, 0.263, 22.353], [5.511, 5.35, 22.281], [3.094, 2.004, 22.958], [1.322, 9.144, 15.942], [8.323, 0.247, 20.872], [0.154, 7.286, 26.068], [8.268, 9.072, 22.844], [1.626, 7.287, 24.676], [4.109, 9.035, 26.443], [7.993, 9.036, 24.963], [9.588, 5.183, 18.556], [4.732, 3.939, 20.171], [6.877, 7.286, 24.676], [1.3, 9.034, 26.493], [1.787, 9.085, 21.221], [9.358, 9.038, 26.438], [4.107, 5.54, 26.448], [0.922, 7.156, 21.143], [2.289, 3.618, 21.233], [7.89, 3.703, 21.061], [10.315, 3.705, 17.535], [2.024, 8.828, 19.078], [1.308, 6.275, 14.969], [3.684, 4.075, 14.964], [8.318, 1.96, 22.848], [8.681, 4.242, 14.509], [10.076, 6.763, 17.342], [1.401, 2.118, 19.19], [1.598, 1.789, 20.888], [2.776, 3.788, 13.58], [7.497, 3.339, 13.739], [4.511, 7.364, 18.352], [1.677, 10.383, 13.651], [8.58, 0.72, 17.816], [2.102, 7.071, 17.276], [10.379, 4.748, 20.375], [7.837, 9.147, 16.079], [5.795, 0.192, 20.87], [9.016, 6.013, 14.034], [0.724, 7.38, 16.054], [5.443, 4.384, 17.517], [7.146, 9.127, 18.925], [2.933, 7.308, 18.885], [4.831, 2.85, 15.121], [5.138, 3.2, 18.649], [1.503, 5.362, 21.252], [1.288, 1.224, 16.012], [5.547, 8.991, 22.657], [7.363, 10.11, 17.527], [10.121, 3.364, 14.55], [2.358, 5.689, 19.551]]}, "structure_after_r2SCAN": {"cell_angstrom": [10.5, 10.5, 32.0], "elements": "O O Si O O O O Si Si O O Si O O O Si O O Si Si Si O O Si O O O Si O O Si Si O O O O O Si Si O O O Si Si O O Si O O Si O O O O O O O O O Si O Si Si O O O O Si Si O O Si Hf O O O Hf Hf O O O Hf O Hf O Hf Hf O O Hf Hf O O O O Hf O O O O Hf Hf O Hf Hf O O O O O O O O O Hf Hf Hf Hf O O O O O Hf O O Hf O O O O Hf O O O Hf Hf O O O Hf O O O O O O O O Tc O Tc O O Ge O O O O O O O O O O Tc O O Tc O Tc Ge O O Tc O O", "tags": "100010111010110001101101111100110011101101010001000101011110010100001000112212121111212222222122211212122112112211121222122111111112122211221221111111111111111111111111111111111", "positions_angstrom": [[10.019, 2.96, 10.62], [0.514, 7.755, 8.298], [7.578, 5.099, 6.336], [5.448, 2.96, 7.69], [8.416, 1.033, 10.9], [6.96, 9.418, 6.119], [8.699, 7.64, 11.433], [9.088, 4.246, 10.636], [2.51, 0.658, 9.631], [1.35, 4.02, 5.752], [9.66, 0.264, 14.516], [0.034, 3.964, 6.736], [1.147, 1.487, 9.578], [0.772, 6.424, 12.171], [3.249, 5.728, 5.982], [6.077, 6.374, 8.59], [7.47, 6.648, 5.762], [9.822, 5.713, 10.044], [10.07, 1.282, 10.365], [3.808, 7.034, 6.746], [6.062, 3.507, 10.769], [7.556, 3.934, 10.21], [5.039, 7.69, 5.917], [7.339, 8.456, 11.936], [9.408, 8.451, 15.528], [6.782, 9.58, 10.888], [4.229, 5.877, 14.519], [5.318, 6.182, 11.632], [6.71, 7.757, 8.023], [0.316, 5.029, 7.928], [7.031, 0.59, 10.159], [0.76, 10.867, 14.857], [4.504, 6.445, 8.12], [2.979, 3.756, 7.823], [6.076, 1.856, 10.756], [0.185, 0.147, 11.459], [9.012, 4.905, 12.138], [4.164, 3.02, 8.647], [9.641, 6.439, 12.033], [7.842, 9.152, 13.338], [4.05, 3.232, 5.499], [1.885, 6.377, 9.873], [5.555, 2.891, 6.084], [8.596, 9.561, 14.667], [9.461, 0.794, 8.93], [3.743, 1.508, 9.056], [9.966, 0.881, 7.401], [2.827, 0.358, 11.205], [0.534, 10.145, 7.088], [2.902, 4.169, 6.232], [2.411, 9.718, 8.827], [6.008, 6.341, 10.168], [6.595, 4.036, 5.572], [5.735, 4.612, 12.003], [0.008, 2.388, 7.124], [2.255, 4.505, 16.147], [6.173, 7.376, 12.384], [3.689, 6.49, 11.718], [1.952, 8.539, 11.701], [0.559, 6.25, 8.939], [9.084, 4.483, 6.17], [1.625, 10.115, 11.986], [1.488, 8.949, 7.742], [4.723, 3.865, 9.9], [8.576, 0.774, 6.59], [6.12, 1.372, 5.909], [6.996, 5.216, 7.871], [7.029, 0.372, 6.845], [2.137, 6.955, 11.387], [2.605, 8.134, 6.856], [6.599, 0.377, 8.469], [6.583, 7.89, 6.399], [9.853, 4.734, 21.99], [3.328, 10.029, 22.472], [6.869, 6.479, 26.143], [1.95, 1.231, 24.337], [4.406, 4.727, 21.999], [3.061, 9.978, 24.619], [6.921, 3.391, 18.69], [9.727, 4.729, 24.139], [7.549, 6.282, 18.82], [4.77, 8.234, 22.023], [8.689, 8.203, 20.625], [7.315, 9.946, 20.877], [4.427, 2.981, 26.108], [7.279, 6.6, 20.796], [0.475, 1.227, 25.725], [4.48, 1.232, 24.143], [9.676, 2.98, 26.099], [3.064, 2.98, 24.628], [8.311, 6.478, 24.616], [9.674, 6.483, 26.095], [6.871, 9.974, 26.144], [5.629, 1.104, 17.42], [1.618, 2.979, 26.152], [5.726, 1.225, 25.728], [4.478, 4.728, 24.144], [0.58, 9.941, 22.297], [0.851, 1.095, 20.461], [7.196, 4.726, 24.337], [1.004, 3.194, 16.972], [5.724, 8.226, 25.722], [3.25, 1.458, 20.602], [5.725, 4.727, 25.729], [8.313, 2.978, 24.621], [8.601, 6.449, 22.463], [3.244, 6.588, 22.178], [1.947, 4.729, 24.338], [3.703, 8.755, 20.331], [5.818, 3.232, 21.832], [9.725, 8.227, 24.132], [7.197, 1.227, 24.334], [0.673, 6.282, 22.381], [8.69, 5.871, 16.295], [7.412, 2.766, 20.694], [0.472, 4.728, 25.727], [10.074, 8.14, 22.062], [3.061, 6.48, 24.622], [1.617, 6.481, 26.146], [9.729, 1.232, 24.137], [4.21, 3.579, 18.288], [4.475, 8.226, 24.138], [6.87, 2.975, 26.148], [4.698, 1.315, 22.013], [0.604, 3.108, 21.742], [6.167, 8.259, 20.524], [9.982, 1.193, 21.986], [5.786, 6.388, 22.25], [3.451, 2.966, 22.608], [1.074, 9.674, 15.975], [8.637, 1.164, 20.491], [0.472, 8.228, 25.719], [8.588, 10.011, 22.488], [1.944, 8.229, 24.327], [4.427, 9.976, 26.094], [8.311, 9.977, 24.614], [9.372, 5.664, 18.501], [5.386, 5.374, 20.001], [7.195, 8.228, 24.326], [1.619, 9.975, 26.144], [2.051, 10.022, 20.871], [9.676, 9.979, 26.089], [4.426, 6.481, 26.099], [1.201, 8.076, 20.738], [2.667, 4.518, 20.799], [8.387, 4.623, 20.55], [9.867, 4.003, 17.613], [2.33, 9.764, 18.629], [0.864, 6.79, 15.081], [3.421, 4.413, 14.732], [8.609, 2.907, 22.459], [8.804, 5.189, 14.716], [10.37, 7.318, 17.756], [1.695, 2.91, 18.768], [1.92, 2.728, 20.5], [2.591, 4.057, 13.311], [7.304, 4.464, 14.449], [4.731, 8.36, 17.886], [1.661, 10.473, 13.584], [8.376, 1.578, 17.233], [2.268, 7.744, 16.989], [10.742, 5.583, 20.086], [7.336, 10.018, 15.66], [6.125, 1.133, 20.504], [9.203, 6.652, 13.702], [0.58, 7.93, 16.242], [5.666, 5.434, 17.023], [7.459, 9.882, 18.62], [3.208, 8.242, 18.561], [4.521, 3.172, 15.068], [5.588, 4.522, 18.431], [1.815, 6.281, 20.904], [1.085, 1.709, 15.653], [5.854, 9.979, 22.333], [7.183, 10.898, 17.24], [10.032, 4.035, 14.804], [2.844, 6.619, 19.279]]}, "run_times": ["melt and quench of 2 cells with the learned potential PET-MAD, 64 runs (177 atoms): 2,318 to 9,558 s each on 4 vCPUs (AMD EPYC, Intel Xeon).", "r²SCAN relaxation, 124 runs (177 atoms): 171 to 2,116 s each on 16 vCPUs (AMD EPYC, Intel Xeon).", "HSE06 single point, 3 runs (177 atoms): 938 to 993 s each on 16 vCPUs (AMD EPYC)."]}